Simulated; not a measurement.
{"molecule": "Hf(MeCp)Me(OMe)", "what": "The cross section and rate for the ionisation of methoxo(methyl)(methylcyclopentadienyl)hafnium by electrons, with its polarisability, in the gas", "formula": "C8H13HfO", "ligands": {"MeCp": "methylcyclopentadienyl", "Me": "methyl", "OMe": "methoxo"}, "about": "Each species is calculated as one molecule in vacuum, in its lowest form found. Molecules are chosen to fill series, and some have never been made.", "series": ["The ions of Hf(MeCp)ₙMe(OMe), in the gas"], "method": {"structure": "The lowest form found of the neutral, a doublet, from starts that the learned potential OrbMol-v2 proposed. It was relaxed in ωB97X-D3(BJ), in PySCF.", "cross_section": "The binary-encounter-Bethe (BEB) model of Kim and Rudd (Phys. Rev. A 50, 3954), a formula with no fitted constant, on the binding and kinetic energies of Hartree–Fock orbitals from PySCF 2.15.1. Those are in def2-TZVP. The level with the largest share (100%) of the orbital that ωB97X-D3(BJ)'s ion lacks is moved to ωB97M-V's vertical ionisation energy, as is any that lies above that, and the others keep Hartree–Fock's energies, which are often too deep. The rates depend strongly on those levels, so they're rougher than the peak. It's the total over all the ions that a collision gives, but leaves out excitation followed by autoionisation. Orbitals of like energies are listed together. Atoms beyond Ne have that basis uncontracted, and SBKJC core potentials, after Huo and Kim (Chem. Phys. Lett. 319, 576). Ionisation from those cores is left out.", "on_G₀W₀'s_levels": "The same sum, on ωB97X-D3(BJ)'s orbitals in that basis, with their binding energies from PySCF's G₀W₀ (density-fitted, by analytic continuation), and with no level moved. Each estimates a band of the photoelectron spectrum, without spin–orbit coupling, though beyond about 20 eV a real band often breaks up into satellites. Levels that DFT puts deeper than 40 eV only keep DFT's energies, and are marked so. A level's make-up is Löwdin's, in the free atoms' orbitals. Each spin has levels of its own, which only roughly stand for the ion's multiplets.", "dipole_and_polarisability": "ωB97M-V without its VV10 term, in PySCF, with all electrons in x2c-TZVPPall and diffuse functions. The polarisability is the electronic part alone, from the dipole in small static fields."}, "checks_against_measurements": ["On 1 measured peak cross section of a transition metal's compound, BEB on Hartree–Fock's levels is off by 0.30 Å² (2.0%), but that is too few to judge. BEB on G₀W₀'s levels is off by 9.7%.", "The rates, and the cross sections away from the peak, aren't checked.", "On 23 measured first photoelectron bands of transition metals' compounds (mostly closed shells), G₀W₀ is off by a mean of 0.25 eV (2.6%) and at most 0.7 eV, which passes the limit of 5% that was set beforehand. Their deeper levels aren't checked.", "On 16 measured polarisabilities (of hydrides, halides, three metallocenes and OsO4), ωB97M-V is off by a mean of 0.31 Å³ (3.6%), which passes the limit of 6% that was set beforehand, as do its trends. It had no case like this one, so this counts as unchecked."], "vertical_ionisation_energy_eV": {"ωB97M-V": 5.83, "PBE0-D3(BJ)": 5.87, "r²SCAN-D4": 5.98, "B2GP-PLYP-D3(BJ)": 5.82}, "Hartree–Fock_orbitals_[binding_eV,kinetic_eV,electrons]": [[6.6, 25.6, 1, "moved to the ionisation energy"], [9.0, 30.4, 2], [9.3, 29.2, 2], [10.0, 30.6, 2], [11.9, 49.2, 4], [13.7, 27.2, 3], [13.7, 29.6, 3], [14.2, 34.3, 3], [14.3, 29.0, 1], [15.0, 34.7, 4], [15.9, 29.0, 4], [16.5, 34.1, 4], [16.8, 47.0, 2], [18.7, 30.9, 2], [19.9, 32.9, 2], [20.5, 35.1, 2], [23.8, 32.8, 2], [24.5, 41.2, 4], [26.4, 41.0, 2], [27.8, 38.2, 2], [32.1, 38.8, 2], [35.1, 70.5, 2], [43.1, 43.6, 2], [44.2, 42.9, 4], [80.3, 33.0, 2], [305.7, 435.9, 16], [558.5, 794.4, 2]], "BEB_cross_section_Å²": {"8 eV": 0.601, "10 eV": 1.35, "12 eV": 2.7, "15 eV": 5.11, "20 eV": 10.3, "30 eV": 17.9, "50 eV": 24.2, "70 eV": 25.5, "100 eV": 24.7, "200 eV": 19.6, "500 eV": 11.5, "1000 eV": 6.97}, "its_peak": {"eV": 73, "Å²": 25.5}, "BEB_rate_coefficient_for_Maxwellian_electrons_m³_per_s": {"kT = 2 eV": {"value": 1.9e-15, "with_the_methods'_highest_and_lowest_ionisation_energies": [1.8e-15, 1.9e-15]}, "kT = 3 eV": {"value": 9.2e-15, "with_the_methods'_highest_and_lowest_ionisation_energies": [8.9e-15, 9.2e-15]}, "kT = 5 eV": {"value": 4.4e-14, "with_the_methods'_highest_and_lowest_ionisation_energies": [4.3e-14, 4.4e-14]}, "kT = 10 eV": {"value": 1.9e-13, "with_the_methods'_highest_and_lowest_ionisation_energies": [1.9e-13, 1.9e-13]}}, "on_G₀W₀'s_levels": {"G₀W₀_levels_[binding_eV,kinetic_eV,electrons,make-up]": [[5.8, 26.0, 1, "68% Hf 5d, 23% Hf 6s"], [8.7, 31.9, 2, "87% C 2p"], [9.0, 31.7, 2, "80% C 2p"], [9.2, 32.3, 2, "73% C 2p"], [10.7, 50.8, 4, "61% O 2p"], [12.6, 35.6, 2, "71% C 2p, 27% H 1s"], [12.9, 26.0, 4, "58% C 2p, 37% H 1s"], [12.9, 38.7, 2, "86% C 2p"], [13.1, 30.0, 2, "75% C 2p"], [13.6, 34.7, 4, "73% C 2p, 24% H 1s"], [14.6, 31.0, 4, "62% C 2p, 25% H 1s"], [15.3, 32.9, 4, "48% C 2p, 24% H 1s"], [15.3, 45.3, 2, "40% O 2p, 37% C 2p"], [16.8, 32.8, 2, "62% C 2p, 21% H 1s"], [17.7, 32.4, 2, "53% C 2p, 25% H 1s"], [18.1, 35.7, 2, "51% C 2p, 24% C 2s"], [20.7, 33.6, 2, "50% C 2s, 41% H 1s"], [21.5, 40.3, 2, "45% C 2s, 27% C 2p"], [21.7, 45.1, 2, "37% C 2s, 31% H 1s"], [22.5, 41.7, 2, "54% C 2s, 29% C 2p"], [23.9, 38.8, 2, "56% C 2s, 23% C 2p"], [27.0, 39.3, 2, "64% C 2s, 23% C 2p"], [29.9, 70.9, 2, "62% O 2s"], [39.1, 43.4, 2, "98% Hf 5p"], [40.2, 42.8, 4, "96% Hf 5p", "DFT's"], [72.2, 33.5, 2, "97% Hf 5s", "DFT's"], [279.7, 435.5, 16, "99% C 1s", "DFT's"], [522.5, 793.8, 2, "100% O 1s", "DFT's"]], "BEB_cross_section_Å²": {"8 eV": 0.621, "10 eV": 1.62, "12 eV": 3.26, "15 eV": 6.48, "20 eV": 12.7, "30 eV": 21.3, "50 eV": 28.0, "70 eV": 29.1, "100 eV": 28.0, "200 eV": 22.0, "500 eV": 12.8, "1000 eV": 7.74}, "its_peak": {"eV": 70, "Å²": 29.1}, "BEB_rate_coefficient_for_Maxwellian_electrons_m³_per_s": {"kT = 2 eV": 2.2e-15, "kT = 3 eV": 1.1e-14, "kT = 5 eV": 5.3e-14, "kT = 10 eV": 2.3e-13}, "agreement": "Its first level, at 5.78 eV, is 1% below ωB97M-V's vertical ionisation energy without its spin–orbit shift. Its peak is 14% above that on Hartree–Fock's levels, and its rate at kT = 3 eV is 20% above theirs."}, "in_ωB97M-V": {"dipole_moment_D": 1.41, "mean_polarisability_Å³": 21.2}, "atoms_in_ωB97X-D3(BJ)_Å": "Hf 0.000 0.000 0.000; C 0.724 -1.607 -1.722; C 0.703 -0.367 -2.427; C 1.893 0.333 -3.022; C -0.636 0.079 -2.464; C -1.460 -0.873 -1.798; C -0.618 -1.933 -1.365; H 1.604 -2.231 -1.563; H 1.715 1.415 -3.107; H 2.107 -0.057 -4.031; H 2.793 0.183 -2.407; H -0.974 1.019 -2.901; H -2.544 -0.822 -1.694; H -0.937 -2.825 -0.823; C 0.798 2.099 -0.138; H 1.846 2.089 -0.496; H 0.799 2.611 0.841; H 0.231 2.735 -0.843; C -0.460 -0.946 3.150; O -0.253 -0.532 1.833; H 0.464 -1.379 3.574; H -0.762 -0.095 3.784; H -1.254 -1.712 3.201", "run_times": ["ωB97X-D3(BJ) relaxations of a neutral species, with its vibrations, and its single points in four functionals and with spin–orbit coupling, and its ions at that structure, its Hartree–Fock orbitals and its dipole in small fields, in PySCF (23 atoms): 1,758 s on 16 vCPUs (AMD EPYC).", "ωB97X-D3(BJ) single points of a neutral and its cation, with the neutral's Hartree–Fock orbitals and G0W0 levels, in PySCF (23 atoms): 347 s on 16 vCPUs (Intel Xeon)."]}